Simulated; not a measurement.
{"formula": "BeZnSi2P4", "space_group": "I-4", "property": "point defect", "of": {"defect": "Zn vacancy"}, "method": {"name": "r²SCAN supercell at one k-point, searched from several starting structures in PBEsol, corrected for its size, and set against HSE06's band edges", "program": "VASP 6.6.1, with our DFT code for the band edges and the permittivity, and pydefect 0.10.1 for the correction", "known_error": "This sort of defect wasn't checked systematically, but donors' levels deeper than 0.1 eV were 0.4 eV from measured ones on average, and anion vacancies' 0.6 eV; formation energies were 0.5 eV off for Schottky and Frenkel pairs, nearly all in halides, and a like calculation of neutral oxygen vacancies was 0.8 eV off."}, "notes": ["Charges from +2 to −2 were calculated, in a supercell of 48 atoms whose images lie 9.8 Å apart. There, at one mean-value k-point, away from Γ, VASP relaxed 17 defect structures with PBEsol, and then, with r²SCAN, the best at each charge that the defect held. A relaxation stops, often at its first step in the second functional, once it is predicted to gain under 4 meV more in the first or 8 meV in the second, and that gain is counted. One that runs out of steps may have up to 50 meV left. The size correction (after Kumagai and Oba) uses a static permittivity of 10.5 to 10.8 by axis.", "At a charge of 0 or above, the vacancy's holes can bond the anions around it in many ways. So further starting structures brought those anions together, or moved one towards the empty site. The most promising new structures, if any, were also relaxed in r²SCAN, and count where it finds them clearly lower. A still lower one isn't ruled out.", "The remaining notes are on the crystal's structure and ground state.", "The gap in r²SCAN is typically 20 to 30% too narrow, by our tests."], "caution": "Some of these results are doubtful; see the notes after them.", "values": {"host_band_gap_eV": 1.97, "stable_charges": [2, -1, -2], "further_charges_may_be_stable": true, "transition_levels": [{"charges": "+2/-1", "above_valence_band_eV": null, "below_conduction_band_eV": null}, {"charges": "-1/-2", "above_valence_band_eV": null, "below_conduction_band_eV": null}], "formation_energy_with_fermi_level_at_valence_band_top_eV": {"+2": 1.94, "+1": 2.7, "0": 2.91, "-1": null, "-2": 4.13}, "formation_energy_with_fermi_level_in_mid_gap_eV": 2.16, "growth_for_these_energies": {"favours_the_defect": "most", "chemical_potentials_from_elements_at_0_K_eV": {"Zn": -1.14}, "in_equilibrium_with": ["the phases into which the crystal would decompose, in its place", "solid ZnSiP₂ from the Materials Project", "solid SiP₂ from the Materials Project"]}, "opposite_growth": {"chemical_potentials_from_elements_at_0_K_eV": {"Zn": 0.0}, "in_equilibrium_with": ["the phases into which the crystal would decompose, in its place", "elemental Zn"], "adds_to_formation_energy_eV": 1.14}, "unpaired_electrons": {"+2": 0, "-1": 1, "-2": 0}, "capture_of_a_carrier": {"charge_before": 2, "captures": "electron", "zero_phonon_line_eV": 1.21, "relaxation_energy_eV": 0.24, "mean_phonon_energy_meV": 36, "huang_rhys_factor": 6.7, "classical_barrier_to_nonradiative_capture_eV": 0.98, "emission_peak_if_radiative_eV": 0.97, "emission_width_at_300_K_eV": 0.28}}, "structure": {"cell": {"a": 5.242, "c": 10.356}, "sites": [["Be", "2a", 0, 0, 0], ["Zn", "2c", 0, 0.5, 0.25], ["Si", "2b", 0, 0, 0.5], ["Si", "2d", 0, 0.5, 0.75], ["P", "8g", 0.2372, 0.2519, 0.8803]], "relaxed_in": "r²SCAN", "starting_structure": "a calculated one from the Open Quantum Materials Database"}, "ground_state": {"method": "r²SCAN", "program": "our DFT code", "energy_above_hull_meV_per_atom": 10, "magnetic_order": "none"}, "notes_on_the_results": {"notes": ["Aligned by the mean electrostatic potential, HSE06's valence-band top lies 0.33 eV below r²SCAN's, and its conduction-band bottom 0.07 eV above r²SCAN's, whose gap is 1.58 eV with the supercell's settings. Unless it is said below, a deep level stays put while those edges move, so its depth changes by that edge's shift.", "At a charge of −1 the hole has a wide orbital made of the band's own states, so that hole's energy is counted from the valence-band top, and moves with it from r²SCAN to HSE06. It isn't clear whether one of its orbitals shifts with a band edge from r²SCAN to HSE06, which leaves its level (−1/−2) unsettled.", "At a charge of −2, its 4 nearest P (at first 2.34 Å away) move about 0.15 Å inwards. At a charge of −1, with one unpaired electron and 53% of the atoms' spin on two P, its 4 nearest P (at first 2.34 Å away) move about 0.1 Å inwards. At a charge of +2, one P atom nearby moves 2.3 Å, into the empty site, and then has 3 P at 2.26 Å.", "At a charge of 0 it or the atoms near it can rearrange, but the best such structure that was found misses being stable by 0.00 eV where it comes nearest: its 4 nearest P (at first 2.34 Å away) move by 0.1 to 0.7 Å inwards, and two P have formed a bond of 2.44 Å.", "These energies put the crystal 10 meV per atom above its competing phases of other formulas, which is within the functional's error, so it is taken as level with them, which narrows the chemical potentials' range or fixes them.", "At a charge of +2 the defect can capture an electron from the conduction-band bottom, which frees 1.21 eV. The atoms then move, by 1.8 amu^½ Å in mass-weighted distance, and give 0.24 eV to phonons, so the emission peaks at 0.97 eV. By the forces that set off that motion, the phonons' mean energy is 36 meV, and so the Huang–Rhys factor is 6.7. That makes the band 0.22 eV wide at half its height in the cold, and 0.28 eV at 300 K. The two states' parabolas cross 0.98 eV up, which is the classical barrier to capture without light. Any error in HSE06's gap passes into these energies. This capture is at the level (+2/+1), 0.76 eV above the valence-band top and 1.21 eV below the conduction-band bottom. That isn't among the levels above, since the state at a charge of +1 misses being stable by 0.28 eV where it comes nearest. In that state, with one unpaired electron and 53% of the atoms' spin on two Si, one P atom nearby moves 2.3 Å, into the empty site, and then has 3 P at 2.27 to 2.30 Å. Stiff modes rule the phonons' mean energy, so the Huang–Rhys factor is a lower bound. In our tests in GaN, this method's emission peaks were 0.15 to 0.9 eV too low.", "These numbers aren't settled, and are only for information. With the Fermi level at the valence-band top, the formation energy came out at 3.39 eV at a charge of −1. Counted from the valence-band top, the runs put the level (+2/−1) at 0.48 eV and the level (−1/−2) at 0.74 eV.", "At a charge of +2 it has in effect become P on Zn's site beside a vacancy of P. No barrier to that change was calculated, so a plain vacancy may persist, with other levels. Only the nearest neighbours are listed, so longer bonds may be left out."]}, "run_times": {"this_property": ["Our DFT code, r²SCAN single point (8 atoms, 75 k-points): 6 s on 4 vCPUs (AMD EPYC).", "Our DFT code, HSE06 single point with band energies (8 atoms, 75 k-points, bands at 4 k-points): 61 s on 16 vCPUs (AMD EPYC).", "Our DFT code, r²SCAN single point with band energies (8 atoms, 128 k-points, bands at 4 k-points): 9 s on 4 vCPUs (AMD EPYC).", "Our DFT code, r²SCAN DFPT Γ-point phonons, permittivity and Born charges with their ground state (8 atoms, 5×5×5 k-mesh, further k-points of its own for the field's response): 15 s on 16 vCPUs (AMD EPYC).", "pydefect, finite-size charge corrections, 19 runs: 2 to 3 s each on 4 vCPUs (AMD EPYC), summing to 50 s.", "Its runs, timed or not, include those on the perfect crystal, and any on an element, but not those behind its hull of competing phases."]}}